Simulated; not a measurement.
{"formula": "RhCuAg", "space_group": "P4/nmm", "property": "relaxed structure and formation energy", "method": {"name": "r²SCAN", "program": "dft", "known_error": "On alloys and other crystals with few anions or none in our tests, it missed measured formation enthalpies by 0.05 eV per atom and volumes by 1.5% on average. Its competing phases and elements may have used any of our builds. Put on one zero, their energies agreed within 0.13 meV per atom in nine of ten, but about one magnetic run in fifty ended in another state."}, "notes": ["A learned potential took the relaxation's first steps, and DFT finished it. No distortion of lower symmetry was looked for, except any that an order of spins or orbitals brings, so the crystal may be unstable against one.", "The hull is built from a list of measured and predicted phases of these elements, in the same method. Most of those were relaxed by a learned potential and then loosely by DFT, which in a few left the potential's cell as it was.", "In our tests the cohesive energies of 22 transition metals missed by 0.4 eV per atom on average, and a compound carries its elements' errors in proportion.", "The states at the Fermi level are averaged over about 0.1 eV.", "The formation energy is relative to fcc Rh, fcc Cu and fcc Ag.", "Our list of phases has no other structure of this formula, so none was compared."], "values": {"formation_energy_eV_per_atom": 0.07, "energy_above_hull_meV_per_atom": 70, "cohesive_energy_eV_per_atom": 4.0, "band_gap_eV": 0.0, "states_at_fermi_level_per_eV_per_atom": 0.6, "unenhanced_sommerfeld_coefficient_mJ_per_K2_per_mol_of_atoms": 1.43, "density_g_per_cm3": 10.71, "volume_Å3_per_atom": 14.17, "magnetic_order": "none", "dimensions_of_bonding": 3, "is_polar": false, "nearest_neighbours_Å": {"Rh–Cu": 2.62, "Cu–Ag": 2.71}, "neighbours": {"Rh": "4 Cu at 2.62 Å and 8 Rh (4 at 2.63 and 4 at 2.75 Å) [cuboctahedron]", "Cu": "4 Rh at 2.62 Å, 4 Ag at 2.71 Å and 4 Cu at 2.75 Å [cuboctahedron]", "Ag": "4 Cu at 2.71 Å and 8 Ag (4 at 2.75 and 4 at 2.94 Å) [cuboctahedron]"}, "shortest_distances_of_other_pairs_Å": {"Rh–Ag": 3.64}, "lowest_mixture_of_other_formulas": [{"formula": "Ag", "share_of_atoms": 0.333}, {"formula": "Cu", "share_of_atoms": 0.333}, {"formula": "Rh", "share_of_atoms": 0.333}], "energy_above_that_mixture_meV_per_atom": 70}, "structure": {"origin_choice": 2, "cell": {"a": 2.748, "c": 11.26}, "sites": [["Rh", "2c", 0.25, 0.25, 0.0784], ["Cu", "2c", 0.25, 0.25, 0.7659], ["Ag", "2c", 0.25, 0.25, 0.402]], "relaxed_in": "r²SCAN", "before_relaxation": {"source": "a calculated one from the Alexandria database", "space_group": "P4/nmm", "origin_choice": 2, "cell": {"a": 2.781, "c": 11.449}, "sites": [["Rh", "2c", 0.25, 0.25, 0.0779], ["Cu", "2c", 0.25, 0.25, 0.766], ["Ag", "2c", 0.25, 0.25, 0.4025]]}}, "notes_on_the_results": {"notes": ["No lower state came from starting with parallel or opposed spins. The first, coarse run had moments, which died in the relaxation."]}, "run_times": {"relaxation_and_ground_state": ["The learned potential PET-MAD, first guess at the structure, which DFT may not use (6 atoms): 10 s on 4 vCPUs (AMD EPYC).", "r²SCAN single point, 10 runs: from 6 s (6 atoms, 400 k-points, light settings) to 26 s (12 atoms, 196 k-points, spin-polarised, light settings) on 4 vCPUs (AMD EPYC), summing to 2.4 min.", "r²SCAN single point (12 atoms, 200 k-points, spin-polarised, light settings): 10 s on 16 vCPUs (AMD EPYC).", "r²SCAN relaxation, 2 runs (6 atoms, 484 k-points, spin-polarised, 5 steps): 13 to 14 s each on 16 vCPUs (AMD EPYC).", "r²SCAN single point with band energies (6 atoms, 512 k-points, bands at 241 k-points): 17 s on 4 vCPUs (AMD EPYC).", "Together these used 21 vCPU-minutes."]}}